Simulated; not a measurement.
{"material": "amorphous SiO₂/largely crystalline HfO₂ with an oxide layer of 50% Dy and 50% Ge", "family": "dipole layers between amorphous silica and largely crystalline hafnia", "design": {"dopant": "Ge", "codopant": "Dy", "share": 50}, "added_cations_1e14_per_cm2": {"Dy": 3.63, "Ge": 3.63}, "method": "Learned potentials made this structure. NEP89 quenched the two films, and PET-MAD relaxed them, and then, with every mass set to 25 u, melted the middle of the stack at 5000 K, held it at 3200 K for 4.5 ps, cooled it to 1400 K in 9 ps and then to 100 K, and relaxed it. r²SCAN in our DFT code at 500 eV (PAW, Γ point, dipole correction) then relaxed it for up to 12 steps, towards 0.12 eV/Å. Atoms tagged 0 stayed where the potentials put them, and those tagged 2 moved as one body. The undoped stacks' and crystalline oxides' values were calculated beforehand in our DFT code, with the same PAW files. A threshold shift is the vacuum step of a blank, which is the same stack with a layer of HfO₂, less this stack's. The learned potential is poor for open 4f shells, so it melted Y in place of Dy, and only the DFT relaxation tells the two apart. There Dy is trivalent, with its 4f electrons held in the core, so their levels are left out of the gap.", "check_against_measurements": "This method missed its check: for six elements, differences between mean shifts were 0.32 V off, where 0.25 was allowed and predicting no change gives 0.44. That supports a large change's direction, and not its size. The other quantities are unchecked. Measured with Dy alone, in other stacks: about −0.25 V from a 1 nm cap, of which an unknown share reached the interface (Van Elshocht et al., Journal of Vacuum Science and Technology B 27, 209, 2009). No measured shift was compared for Ge.", "limits": "There is no silicon channel, gate metal or fixed charge, and the layer was put at the interface by hand. The potentials have no explicit long-range electrostatics. PET-MAD's energies favour large dipoles more than r²SCAN's do, so it probably exaggerates differences between layers. The slab's free faces can set its gap. The melt's height is fixed by an assumed volume for each oxide, which the added thickness mostly repeats.", "note": "This is one small glass. Its step scatters from glass to glass by 0.6 to 1.2 V, depending on the layer, so only the mean of many is a prediction. A state's shares are as our DFT code divides it among the atoms, and another division would give other shares.", "caution": "Some of these results are doubtful; see the notes after them.", "zero_of_the_shifts": "The blank only adds HfO₂ to HfO₂, which should shift nothing, yet its vacuum step lies 0.26 ± 0.05 V from that of the stack with no layer, for an unknown cause. So the zero of these shifts is unsure by about that much, and those from the blank were mostly more negative than the measured ones. This layer's mean shift is negative from the blank and positive from the stack with no layer, so the calculation doesn't show which way it moves a threshold.", "threshold_shift_of_all_cells_V": {"mean": -0.188, "standard_error": 0.068, "cells": 127, "mean_from_the_stack_with_no_layer": 0.074}, "r2SCAN": {"vacuum_step_hafnia_less_silica_eV": -0.731, "slab_gap_eV": 3.982, "highest_filled_state_shares": {"O": 0.96, "Si": 0.0, "Hf": 0.04, "Dy": 0.0, "Ge": 0.0}, "lowest_empty_state_shares": {"O": 0.55, "Si": 0.06, "Hf": 0.04, "Dy": 0.01, "Ge": 0.33}, "threshold_shift_V": -0.665, "largest_force_left_eV_per_angstrom": 0.093, "dopants": {"Dy": {"effective_coordination_number": 6.36, "oxygen_bond_angstrom": 2.312, "share_of_its_oxygens_on_Si": 0.25, "share_of_its_oxygens_on_Hf": 0.83}, "Ge": {"effective_coordination_number": 4.12, "oxygen_bond_angstrom": 1.777, "share_of_its_oxygens_on_Si": 0.35, "share_of_its_oxygens_on_Hf": 0.53}}, "Si_O_Si_bridges": 42, "oxygens_on_one_Si": 12, "O_O_bonds": 0}, "structure_from_the_learned_potentials": {"cell_angstrom": [10.5, 10.5, 29.0], "elements": "O O Si O Si O O O O O Si Si O O O O O O O Si O O Si O O O O O Si O O O O Si O Si O Si O O Si O O O Si O O O Si O Si Si Si Si Si O O O O O O O O O Si Si Si Si O Si O Si O O O Hf O O O O O O O Hf Hf O O O O O Hf Hf O O O O O O Hf Hf O O Hf O Hf O O Hf Hf O Hf Hf O O Hf O Hf O O Hf O O O O O O Hf O Hf O O Hf O O O Hf O Hf Hf O O Hf Hf O Dy O O O O Dy Ge Ge O O Dy O O Dy O O O O O Ge O Ge", "tags": "1110110010000111110001001100101010111010100110110100000000110000011111112122121211122221112122111121111112211221122212222121222211221112112221121111111111111111111111", "positions_angstrom": [[2.303, 3.18, 12.148], [10.39, 4.642, 9.554], [1.18, 0.692, 9.13], [2.556, 7.418, 8.615], [3.96, 9.984, 13.169], [1.643, 3.746, 17.357], [2.048, 0.667, 7.788], [3.734, 3.728, 5.854], [1.292, 9.658, 9.705], [0.396, 8.59, 7.57], [4.088, 7.032, 8.264], [5.14, 9.681, 6.735], [4.251, 5.845, 7.177], [4.502, 9.508, 11.724], [0.631, 5.508, 12.152], [4.077, 1.121, 13.194], [0.35, 7.178, 9.964], [0.807, 6.402, 16.705], [7.866, 5.01, 7.465], [4.957, 4.532, 6.539], [5.914, 10.472, 7.937], [8.046, 0.096, 9.444], [1.022, 4.642, 8.428], [4.654, 8.32, 7.474], [8.706, 2.545, 10.712], [6.918, 0.733, 15.098], [7.579, 8.41, 7.766], [7.849, 2.363, 8.204], [2.175, 6.704, 15.838], [9.134, 9.117, 5.693], [7.69, 3.874, 12.771], [1.551, 3.405, 7.516], [7.074, 4.23, 9.84], [1.189, 8.236, 8.918], [5.602, 4.933, 11.661], [10.33, 5.807, 10.745], [5.852, 5.764, 14.427], [7.139, 3.821, 8.284], [4.198, 2.663, 10.88], [9.204, 5.132, 5.322], [3.791, 2.541, 12.481], [6.347, 9.361, 5.66], [3.873, 10.435, 6.062], [2.339, 4.434, 9.568], [0.613, 5.398, 13.795], [7.524, 7.031, 5.579], [7.412, 8.408, 15.208], [1.87, 1.774, 10.073], [2.306, 0.413, 6.204], [6.316, 8.882, 10.012], [7.704, 5.474, 5.917], [7.001, 9.549, 8.76], [0.225, 5.644, 5.71], [2.143, 3.384, 5.974], [7.676, 8.526, 6.14], [5.615, 3.677, 7.755], [6.231, 4.824, 5.51], [2.024, 1.841, 5.471], [4.762, 6.624, 9.665], [10.193, 1.245, 8.867], [0.423, 7.21, 5.254], [0.58, 5.734, 7.304], [1.295, 9.807, 5.538], [1.266, 4.502, 5.145], [0.193, 8.676, 5.978], [5.013, 6.372, 11.218], [2.622, 3.12, 10.509], [8.691, 1.589, 9.371], [8.798, 5.5, 11.173], [8.012, 4.021, 11.167], [6.055, 7.394, 11.929], [6.038, 8.959, 11.575], [9.135, 6.905, 22.02], [2.479, 9.656, 13.651], [7.386, 9.658, 23.794], [5.638, 8.369, 23.414], [2.959, 8.103, 16.064], [2.14, 4.385, 21.83], [9.204, 3.771, 18.078], [3.89, 1.975, 23.853], [1.195, 4.033, 14.51], [1.477, 1.402, 15.511], [3.688, 3.084, 16.188], [9.142, 3.126, 23.418], [0.387, 0.541, 22.32], [5.644, 4.377, 21.834], [0.391, 1.975, 23.847], [9.584, 5.648, 14.4], [2.363, 5.846, 18.641], [7.244, 0.901, 20.26], [9.136, 8.37, 23.412], [9.158, 7.539, 19.787], [3.883, 9.659, 23.788], [7.387, 7.217, 23.841], [5.555, 0.82, 18.302], [3.927, 0.868, 20.193], [7.547, 6.055, 16.324], [9.224, 6.302, 18.211], [7.387, 5.786, 22.314], [7.705, 4.812, 14.563], [7.374, 8.596, 20.128], [3.382, 8.875, 19.022], [5.776, 7.276, 19.638], [0.298, 0.972, 20.237], [2.204, 7.431, 19.857], [3.885, 7.219, 23.84], [3.887, 4.414, 23.786], [2.051, 2.187, 19.931], [7.29, 10.027, 18.716], [0.383, 9.66, 23.785], [3.886, 5.788, 22.314], [7.389, 4.653, 17.866], [7.356, 6.082, 20.032], [7.392, 1.973, 23.855], [3.888, 0.541, 22.326], [0.389, 4.416, 23.782], [3.776, 4.539, 17.77], [5.641, 9.628, 21.836], [2.138, 6.907, 22.016], [5.642, 3.123, 23.421], [2.14, 1.655, 22.032], [1.583, 6.605, 14.311], [5.637, 6.901, 22.024], [2.16, 0.882, 18.388], [2.135, 9.631, 21.83], [9.14, 4.38, 21.831], [2.14, 3.127, 23.416], [5.641, 1.652, 22.039], [2.162, 9.983, 15.577], [5.402, 5.963, 18.032], [9.138, 1.656, 22.034], [7.389, 0.538, 22.327], [3.696, 3.348, 19.518], [0.471, 8.544, 19.579], [4.01, 6.597, 20.354], [2.136, 8.371, 23.41], [3.46, 5.71, 16.066], [5.61, 2.348, 19.788], [0.387, 5.79, 22.308], [7.392, 4.414, 23.789], [9.132, 9.63, 21.834], [9.123, 2.403, 19.7], [0.381, 5.053, 18.394], [0.388, 7.22, 23.836], [0.15, 10.253, 18.268], [3.849, 0.059, 16.641], [8.848, 8.846, 18.076], [0.502, 3.424, 19.744], [7.336, 3.379, 19.734], [9.323, 7.531, 16.28], [6.776, 9.742, 14.3], [4.763, 5.138, 13.231], [5.954, 8.578, 17.996], [0.44, 9.302, 16.269], [5.43, 7.356, 16.154], [4.999, 9.319, 14.287], [7.275, 3.533, 15.983], [5.559, 1.938, 16.195], [8.831, 0.982, 18.304], [5.635, 3.434, 17.938], [7.073, 9.75, 12.543], [0.348, 6.139, 20.213], [4.445, 3.487, 13.646], [1.944, 3.029, 15.765], [3.746, 6.321, 12.342], [3.775, 10.499, 18.452]]}, "structure_after_r2SCAN": {"cell_angstrom": [10.5, 10.5, 29.0], "elements": "O O Si O Si O O O O O Si Si O O O O O O O Si O O Si O O O O O Si O O O O Si O Si O Si O O Si O O O Si O O O Si O Si Si Si Si Si O O O O O O O O O Si Si Si Si O Si O Si O O O Hf O O O O O O O Hf Hf O O O O O Hf Hf O O O O O O Hf Hf O O Hf O Hf O O Hf Hf O Hf Hf O O Hf O Hf O O Hf O O O O O O Hf O Hf O O Hf O O O Hf O Hf Hf O O Hf Hf O Dy O O O O Dy Ge Ge O O Dy O O Dy O O O O O Ge O Ge", "tags": "1110110010000111110001001100101010111010100110110100000000110000011111112122121211122221112122111121111112211221122212222121222211221112112221121111111111111111111111", "positions_angstrom": [[2.345, 3.246, 12.107], [10.357, 4.629, 9.514], [1.177, 0.694, 9.131], [2.556, 7.418, 8.615], [3.791, 10.014, 12.974], [1.337, 3.964, 17.209], [2.048, 0.667, 7.788], [3.734, 3.728, 5.854], [1.3, 9.662, 9.706], [0.396, 8.59, 7.57], [4.088, 7.032, 8.264], [5.14, 9.681, 6.735], [4.251, 5.845, 7.177], [4.334, 9.528, 11.529], [0.505, 5.582, 12.038], [4.059, 1.128, 13.061], [0.282, 7.2, 9.884], [0.575, 6.676, 16.462], [7.866, 5.01, 7.465], [4.957, 4.532, 6.539], [5.914, 10.472, 7.937], [8.02, 0.101, 9.471], [1.022, 4.642, 8.428], [4.654, 8.32, 7.474], [8.684, 2.571, 10.704], [6.647, 0.905, 14.985], [7.579, 8.41, 7.766], [7.849, 2.363, 8.204], [1.933, 6.997, 15.597], [9.134, 9.117, 5.693], [7.625, 3.968, 12.717], [1.551, 3.405, 7.516], [6.988, 4.206, 9.838], [1.189, 8.236, 8.918], [5.466, 4.98, 11.678], [10.228, 5.844, 10.639], [5.611, 5.874, 14.355], [7.139, 3.821, 8.284], [4.201, 2.682, 10.79], [9.204, 5.132, 5.322], [3.821, 2.561, 12.392], [6.347, 9.361, 5.66], [3.873, 10.435, 6.062], [2.326, 4.477, 9.549], [0.391, 5.649, 13.664], [7.524, 7.031, 5.579], [7.225, 8.602, 14.97], [1.852, 1.808, 10.056], [2.306, 0.413, 6.204], [6.29, 8.828, 9.961], [7.704, 5.474, 5.917], [7.001, 9.549, 8.76], [0.225, 5.644, 5.71], [2.143, 3.384, 5.974], [7.676, 8.526, 6.14], [5.615, 3.677, 7.755], [6.231, 4.824, 5.51], [2.024, 1.841, 5.471], [4.752, 6.632, 9.66], [10.179, 1.228, 8.886], [0.423, 7.21, 5.254], [0.58, 5.734, 7.304], [1.295, 9.807, 5.538], [1.266, 4.502, 5.145], [0.193, 8.676, 5.978], [4.906, 6.419, 11.228], [2.624, 3.154, 10.463], [8.677, 1.59, 9.382], [8.693, 5.556, 11.037], [7.966, 4.047, 11.132], [5.899, 7.479, 11.955], [5.893, 9.017, 11.482], [8.834, 7.259, 21.698], [2.273, 9.808, 13.378], [7.084, 10.012, 23.472], [5.337, 8.723, 23.092], [2.721, 8.386, 15.84], [1.838, 4.739, 21.508], [8.917, 4.13, 17.864], [3.588, 2.329, 23.53], [0.982, 4.311, 14.379], [1.199, 1.659, 15.238], [3.394, 3.369, 16.011], [8.84, 3.48, 23.096], [0.086, 0.895, 21.998], [5.342, 4.731, 21.511], [0.09, 2.329, 23.525], [9.366, 5.929, 14.235], [2.087, 6.155, 18.39], [6.942, 1.214, 19.943], [8.835, 8.724, 23.09], [8.885, 7.922, 19.482], [3.581, 10.013, 23.466], [7.085, 7.572, 23.518], [5.264, 1.168, 17.985], [3.63, 1.199, 19.872], [7.31, 6.321, 16.129], [8.987, 6.664, 17.941], [7.086, 6.14, 21.992], [7.514, 5.027, 14.452], [7.084, 8.948, 19.81], [3.116, 9.215, 18.713], [5.468, 7.658, 19.321], [0.004, 1.306, 19.906], [1.917, 7.789, 19.553], [3.583, 7.574, 23.518], [3.586, 4.769, 23.464], [1.741, 2.534, 19.588], [7.006, 10.373, 18.38], [0.081, 10.014, 23.462], [3.584, 6.142, 21.992], [7.1, 5.02, 17.734], [7.044, 6.409, 19.654], [7.09, 2.327, 23.533], [3.586, 0.895, 22.004], [0.088, 4.77, 23.459], [3.507, 4.871, 17.538], [5.34, 9.982, 21.513], [1.836, 7.262, 21.694], [5.34, 3.477, 23.098], [1.839, 2.009, 21.71], [1.322, 6.919, 14.08], [5.336, 7.256, 21.702], [1.872, 1.211, 18.059], [1.833, 9.985, 21.508], [8.838, 4.734, 21.508], [1.839, 3.481, 23.094], [5.339, 2.006, 21.717], [1.915, 10.243, 15.287], [5.081, 6.314, 17.76], [8.836, 2.01, 21.712], [7.087, 0.892, 22.005], [3.416, 3.683, 19.276], [0.187, 8.912, 19.257], [3.717, 6.978, 20.049], [1.835, 8.726, 23.087], [3.19, 5.969, 15.78], [5.313, 2.671, 19.502], [0.085, 6.144, 21.986], [7.09, 4.768, 23.466], [8.83, 9.985, 21.512], [8.838, 2.728, 19.432], [0.1, 5.384, 18.155], [0.086, 7.574, 23.514], [-0.145, 10.605, 17.928], [3.572, 0.378, 16.321], [8.573, 9.198, 17.763], [0.189, 3.776, 19.546], [7.048, 3.693, 19.51], [9.103, 7.815, 16.015], [6.563, 9.951, 14.13], [4.54, 5.17, 13.207], [5.685, 8.913, 17.666], [0.206, 9.561, 15.985], [5.193, 7.629, 15.874], [4.814, 9.346, 14.099], [7.069, 3.754, 15.824], [5.306, 2.289, 15.912], [8.538, 1.336, 17.997], [5.36, 3.793, 17.693], [6.865, 9.945, 12.383], [0.063, 6.517, 19.918], [4.474, 3.462, 13.602], [1.665, 3.262, 15.612], [3.571, 6.35, 12.273], [3.491, 10.841, 18.13]]}, "notes_on_the_results": {"known_limit": "Where our DFT code holds a lanthanide's 4f shell in the core, it uses pslibrary's PAW files with an added f projector. That projector was set by agreement with VASP, so a repeat in VASP isn't wholly independent. "}, "run_times": ["melt and quench of 2 cells with the learned potential PET-MAD, 64 runs (166 atoms): 1,964 to 5,375 s each on 4 vCPUs (AMD EPYC, Intel Xeon).", "r²SCAN relaxation in our DFT code, 128 runs (166 atoms): 105 to 1,311 s each on 16 vCPUs (AMD EPYC, Intel Xeon).", "HSE06 single point in our DFT code, 4 runs (166 atoms): 472 to 553 s each on 16 vCPUs (AMD EPYC)."]}